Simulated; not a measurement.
{"subject": "a clean grain boundary", "material": "Re (hcp)", "boundary": "(21-33) twin boundary", "method": "Plane-wave PAW DFT in our DFT code, at 0 K, without vibrations or spin–orbit coupling. The cell is a periodic bicrystal of 64 atoms, with two equivalent boundaries about 12 Å apart. r²SCAN relaxed its atoms (to 0.01 eV/Å, from a shaken start in place of the program's test for saddles) and its third vector, with the other two held at r²SCAN's bulk lattice. The boundary's energy is the bicrystal's excess over the perfect crystal, on the same k-points in the plane. The work of separation is the energy to part one boundary into two faces in the same repeat, so it has no plastic work and no larger reconstruction. The faces are as the cut leaves them, and may keep part of the boundary. r²SCAN relaxed the faces on a coarser mesh, and their energy is on the bicrystal's. The values in PBEsol and RPBE are single points on r²SCAN's structures, scaled evenly to each method's own bulk volume. The bicrystal's mesh has 88 k-points, a Gaussian smearing of 0.15 eV is extrapolated to none, and the smooth cutoff's middle is 450 eV in r²SCAN, 450 eV in PBEsol and 450 eV in RPBE. The search for lower electronic states was on for these energies.", "search": "Potentials only proposed the structures. 931 trials, many with annealing, varied the grains' slide and the boundary's number of atoms, in repeats of up to 2 coincidence cells. Most ran on the learned potential NEP89, and the learned potential PET-MAD ranked the best. The first two searches, which were independent, ended on the same energy. r²SCAN relaxed 5 candidates, and this is the lowest that ended soundly, or the simplest within 0.003 J/m² plus 0.7% of it. The cut is the weakest that the potential found among 60 flat and wavy ones, with the two weakest compared in r²SCAN.", "lab_check": "This sort missed its lab check, of clean boundaries in metals. The median of three of our higher-energy boundaries stood for a polycrystal. The energies were measured hot, and ours are at 0 K. Works of separation are unchecked.", "our_tests": "These are of samples from all our crystals. Of 62 boundaries searched again, about three times as long and from other seeds, 4 fell by 3 to 5% in energy and no other by over 1%. In 30, grains 1.7 times as thick changed the energy by 1.3% on average (at most 6.5%), and the excess volume by 0.03 Å (10% of its mean). Relaxing 13 again, with no symmetry and the program's own tolerances and test for saddles, left 12 within 0.5%, while one grain of the other transformed. On six, VASP's r²SCAN was within 3% of our DFT code's in the work of separation, and in the energy within 4%, or 0.003 J/m² for a twin of 0.02.", "geometry": {"relation": "The upper grain is the lower one turned by 180° about the boundary's normal.", "disorientation_deg": 66, "lower_grain's_directions": {"x": "[11-2-3]"}, "r²SCAN_lattice_constants_A": [2.758, 2.758, 4.462], "in_series": ["twins by 180° about the boundary's normal"]}, "boundary_energy_J_m2": {"r²SCAN": 1.503, "PBEsol": 1.63, "RPBE": 1.451}, "work_of_separation_J_m2": {"r²SCAN": 5.93, "PBEsol": 6.23, "RPBE": 5.16}, "agreement": "The methods agree on the sign of the boundary's energy, and span 12% of r²SCAN's value. The methods agree on the sign of the work of separation, and span 18% of r²SCAN's value.", "r²SCAN_plain_faces": {"about": "r²SCAN relaxed the perfect crystal's slab, 14 Å thick or more and in its smallest repeat, at the flat cut on this plane that the potential found weakest. Where the grains' planes differ, it's the mean of their two slabs. The work to those faces is the work of that cleaving less the boundary's energy.", "work_of_cleaving_the_perfect_crystal_J_m2": 7.44, "work_of_separation_to_those_faces_J_m2": 5.94}, "r²SCAN_form": {"about": "A bond joins atoms within 3.32 Å. An atom is disturbed if its nearest shells, of twelve or more atoms, lie, as a root mean square, over a tenth of the shortest bond from their places in either grain. A hole's radius is the distance from its middle to the nearest nucleus. Counts are for one boundary.", "excess_volume_A3_per_A2": 0.12, "repeat_in_coincidence_cells": 1, "repeat's_area_A2": 38.1, "the_boundary's_plane_is": "a mirror", "disturbed_atoms_per_nm2": 31.5, "net_bonds_missing_per_nm2": 10.5, "bonds_cut_in_separation_per_nm2": 47.3, "shortest_distances_A": {"bicrystal": {"Re–Re": 2.55}, "bulk": {"Re–Re": 2.74}}, "roomiest_hole's_radius_A": {"bicrystal": 2.08, "bulk": 1.94}}, "r²SCAN_sites": {"about": "The 10 most disturbed of the boundary's unlike sites, and then the bulk's.", "columns": ["element", "height_over_the_boundary_A", "in_each_repeat", "bonds", "shortest_bond_A", "mean_bond_A", "voronoi_volume_A3", "bader_charge_e"], "rows": [["Re", 0.0, 1, 10, 2.55, 2.68, 14.4, -0.05], ["Re", 0.0, 1, 11, 2.58, 2.7, 14.4, 0.03], ["Re", 0.0, 1, 13, 2.58, 2.88, 16.1, 0.0], ["Re", 0.0, 1, 12, 2.56, 2.88, 16.6, -0.02], ["Re", 1.32, 2, 11, 2.61, 2.72, 14.8, 0.0], ["Re", 1.27, 2, 11, 2.55, 2.72, 14.9, 0.03], ["Re", 1.98, 2, 12, 2.57, 2.77, 14.8, -0.05], ["Re", 2.19, 2, 11, 2.55, 2.7, 14.4, -0.03], ["Re", 2.56, 2, 12, 2.58, 2.78, 15.1, -0.02], ["Re", 2.74, 2, 12, 2.64, 2.81, 15.5, 0.03], ["Re", "bulk", null, 12, 2.74, 2.75, 14.7, 0.0]]}, "r²SCAN_other_forms": [{"repeat_in_coincidence_cells": 1, "boundary_energy_J_m2": 1.628, "excess_volume_A3_per_A2": 0.22}, {"repeat_in_coincidence_cells": 2, "boundary_energy_J_m2": 1.819, "excess_volume_A3_per_A2": 0.19}], "r²SCAN_structure": {"about": "The relaxed bicrystal, in Cartesian Å. One boundary lies at z = 12.47, and the other at about 0.", "cell": [[5.246, 0.0, 0.0], [0.725, 7.262, 0.0], [0.0, 0.0, 24.945]], "atoms": ["Re 5.06 0.87 0.00", "Re 3.23 7.04 0.00", "Re 0.64 3.32 0.00", "Re 3.12 2.54 0.00", "Re 1.29 5.70 1.27", "Re 3.97 4.85 1.32", "Re 1.44 1.05 1.98", "Re 3.98 0.11 2.19", "Re 2.14 3.47 2.56", "Re 4.67 2.72 2.74", "Re 2.83 6.00 3.50", "Re 5.44 5.18 3.64", "Re 2.85 1.33 4.28", "Re 0.24 0.51 4.36", "Re 3.55 3.82 4.99", "Re 0.92 3.06 5.13", "Re 4.32 6.38 5.78", "Re 1.65 5.60 5.93", "Re 4.33 1.66 6.54", "Re 1.65 0.88 6.69", "Re 5.05 4.20 7.34", "Re 2.42 3.44 7.48", "Re 5.73 6.75 8.11", "Re 3.12 5.94 8.20", "Re 0.53 2.08 8.83", "Re 3.15 1.27 8.97", "Re 1.30 4.54 9.73", "Re 3.83 3.80 9.91", "Re 1.99 7.15 10.29", "Re 4.53 6.21 10.49", "Re 2.00 2.41 11.15", "Re 4.68 1.57 11.20", "Re 0.91 6.39 12.47", "Re 2.74 0.22 12.47", "Re 5.33 3.94 12.47", "Re 2.85 4.72 12.47", "Re 4.68 1.57 13.75", "Re 2.00 2.41 13.79", "Re 4.53 6.21 14.45", "Re 1.99 7.15 14.66", "Re 3.83 3.80 15.03", "Re 1.30 4.54 15.21", "Re 3.15 1.27 15.97", "Re 0.53 2.08 16.12", "Re 3.12 5.94 16.75", "Re 5.73 6.75 16.84", "Re 2.42 3.44 17.46", "Re 5.05 4.20 17.60", "Re 1.65 0.88 18.25", "Re 4.33 1.66 18.40", "Re 1.65 5.60 19.01", "Re 4.32 6.38 19.16", "Re 0.92 3.06 19.81", "Re 3.55 3.82 19.96", "Re 0.24 0.51 20.58", "Re 2.85 1.33 20.67", "Re 5.44 5.18 21.30", "Re 2.83 6.00 21.44", "Re 4.67 2.72 22.21", "Re 2.14 3.47 22.39", "Re 3.98 0.11 22.76", "Re 1.44 1.05 22.96", "Re 3.97 4.85 23.63", "Re 1.29 5.70 23.67"]}, "run_times": ["search for the boundary's low forms, on the learned potential NEP89 (in LAMMPS) and the learned potential PET-MAD, 2 runs: 374 to 458 s each on 16 vCPUs (AMD EPYC).", "r²SCAN relaxation of the bulk, in our DFT code (2 atoms): 26 s on 16 vCPUs (AMD EPYC).", "r²SCAN relaxation of one form of the boundary, with single points of it and of the perfect crystal, in our DFT code, 5 runs (60 to 126 atoms): 390 to 1,287 s each on 16 vCPUs (AMD EPYC 9755, Intel Xeon, Intel Xeon 6975P-C, Intel Xeon Platinum 8488C).", "r²SCAN single points of the bicrystal and the perfect crystal, in our DFT code (64 atoms): 2,176 s on 16 vCPUs (Intel Xeon).", "search for the weakest cut, on the learned potential PET-MAD (64 atoms): 112 s on 16 vCPUs (AMD EPYC).", "r²SCAN relaxation and single point of the cleaved cell, in our DFT code, 2 runs (64 atoms): 1,068 to 1,959 s each on 16 vCPUs (Intel Xeon).", "PBEsol relaxation of the bulk, in our DFT code (2 atoms): 17 s on 16 vCPUs (AMD EPYC).", "PBEsol single points of the bicrystal and the perfect crystal, in our DFT code (64 atoms): 34 s on one H100.", "PBEsol single point of the cleaved cell, in our DFT code (64 atoms): 20 s on one H100.", "RPBE relaxation of the bulk, in our DFT code (2 atoms): 18 s on 16 vCPUs (AMD EPYC).", "RPBE single points of the bicrystal and the perfect crystal, in our DFT code (64 atoms): 26 s on one H100.", "RPBE single point of the cleaved cell, in our DFT code (64 atoms): 22 s on one H100.", "r²SCAN single points of the bicrystal and the perfect crystal, in our DFT code, 2 runs (64 to 126 atoms): 30 to 57 s each on one H100.", "search for the perfect crystal's weakest flat cut, on the learned potential PET-MAD (38 atoms): 42 s on 8 vCPUs (AMD EPYC).", "r²SCAN relaxation and single point of the cleaved cell, in our DFT code (38 atoms): 27 s on one H100."]}